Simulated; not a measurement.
{"formula": "ZrCu2Ga2", "space_group": "I4/mmm", "property": "Bader charges", "method": {"name": "r²SCAN, with Bader's analysis of the density", "program": "our DFT code", "known_error": "In our tests on over 100 crystals, our DFT code's and VASP's mean charges of an element differed by 0.01 e in the median, and by about 0.3 e at most, in perchlorates, where our DFT code's match a calculation with all the electrons."}, "notes": ["A Bader charge is not an oxidation state: in a salt it's usually smaller, and in an alloy it also counts how the atoms share the space.", "Our own script averages the atoms' charges, and gives any maximum of the density on a bond between two like atoms of a non-metal or metalloid to those atoms.", "Electrons between the atoms, as in an electride, count as an atom's unless the density has a maximum there."], "structure": {"cell": {"a": 3.866, "c": 10.286}, "sites": [["Zr", "2a", 0, 0, 0], ["Cu", "4d", 0, 0.5, 0.25], ["Ga", "4e", 0, 0, 0.3852]], "relaxed_in": "r²SCAN", "starting_structure": "a calculated one from the Alexandria database"}, "values": {"mean_charges_e": {"Zr": 1.56, "Cu": -0.33, "Ga": -0.45}, "mean_basin_volumes_Å3": {"Zr": 15.7, "Cu": 14.1, "Ga": 16.5}}, "ground_state": {"method": "r²SCAN", "program": "our DFT code", "energy_above_hull_meV_per_atom": 45, "magnetic_order": "none"}, "run_times": {"this_property": ["Our DFT code, r²SCAN single point with Bader charges (5 atoms, 1,125 k-points): 15 s on 4 vCPUs (AMD EPYC)."]}}